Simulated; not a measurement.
{"formula": "YCu2Zn4", "space_group": "I4/mmm", "property": "optical response and colour of a metal", "method": {"name": "r²SCAN", "program": "dft", "known_error": "In our tests on 21 metals, its reflectance near 633 nm missed the measured one by 4 percentage points in the median, but by 19 to 28 in copper, TiN and AuAl₂, and in an earlier test by 38 in VN."}, "notes": ["The spectrum is that of independent particles, without local fields or spin–orbit coupling. The free electrons' damping isn't calculated, but taken as 0.1 eV. The transitions between bands are smeared by 0.1 eV, and their lifetimes, which would smooth peaks and dips, are left out.", "A reflectance is a flat surface's at normal incidence, and the colour is that of its mirror reflection in daylight. They and ε are means over polarisations. The film is free-standing and has that mean ε, and the sunlight is AM1.5G. The sphere is far smaller than the wavelength, and a value for a range is a mean over photon energy. The dip is the lowest clear local minimum from 390 to 750 nm, and its place is only rough.", "r²SCAN puts the filled d bands of Cu too high, so any transitions from them begin too low, in a true metal by some tenths of an eV.", "The lowest plasmon is taken as the first energy at which ε₁ rises through zero with an ε₂ under 2, or under 5 if that zero is sharp. The strongest peak of energy loss can lie far higher. Over 8 eV ε₁ often grazes zero, so the plasmon can be many eV wide, and another zero could have counted. Its energy hasn't been tested against measurement."], "structure": {"cell": {"a": 6.501, "c": 5}, "sites": [["Y", "2a", 0, 0, 0], ["Cu", "4d", 0, 0.5, 0.25], ["Zn", "8h", 0.3072, 0.3072, 0]], "relaxed_in": "r²SCAN", "starting_structure": "a calculated one from the Alexandria database"}, "values": {"unscreened_plasma_energy_of_free_electrons_eV": 5.4, "least_unscreened_plasma_energy_over_polarisations_eV": 5.07, "polarisation_of_plasmon_and_onset": "along c", "lowest_plasmon_eV": 13.57, "interband_onset_eV": null, "reflectance_percent": {"450 nm": 53, "550 nm": 53, "633 nm": 57, "650 nm": 58}, "permittivity_at_633_nm": {"ε1": -4.0, "ε2": 19}, "dip_in_reflectance": {"wavelength_nm": 520, "reflectance_percent": 51}, "interband_ε2": {"0.5 eV": 36, "0.75 eV": 32, "1 eV": 24, "1.25 eV": 32, "1.5 eV": 24, "2 eV": 18, "3 eV": 16, "5 eV": 6.4}, "plasmonic_quality_−ε1/ε2_at_633_nm": 0.21, "colour_CIELAB": {"L*": 78, "a*": 4, "b*": 1, "C*": 4}, "sunlight_absorbed_by_an_opaque_piece_percent": 39, "daylight_through_a_10_nm_film_percent": 25, "width_of_hyperbolic_range_eV": 0.0, "absorption_of_a_small_sphere_in_water_um2_per_um3": {"400 to 700 nm": 15, "700 to 1350 nm": 5.4}, "mean_interband_ε2_from_800_to_2500_nm": 30}, "ground_state": {"method": "r²SCAN", "program": "dft", "energy_above_hull_meV_per_atom": 65, "magnetic_order": "none"}, "notes_on_the_results": {"notes": ["The free electrons' plasma energy is 5.40 eV (5.1 across c and 6.0 along c). The plasmon is given for light polarised along c, where the crystal conducts best. That polarisation's ε₁ first rises through zero at 2.28 eV, but with an ε₂ of 12 that is too damped to count as a plasmon. The lowest zero that is sharp, or has little loss, is the plasmon at 13.57 eV.", "Up to 8 eV, the mean ε₂ of the transitions between bands has a local peak of 33 at 1.2 eV. For light polarised along c, the ε₂ of the transitions between bands is already over 1 at 0.3 eV, the lowest energy that is looked at, so no onset is given. A clear window, in which it stays under 1 just above the plasmon, is looked for only where the plasmon lies under 5 eV.", "The absorption of a small sphere of it in water has no strong, clear peak between 0.5 and 5 eV, but rises to 83 μm² per μm³ by 5 eV. The sphere's plasmon needs ε₁ near −3.5 and a small ε₂.", "From 2.28 eV to 2.72 eV, ε₁ is negative for one polarisation and positive for another, and that is the widest of several such stretches. But to count as hyperbolic it has to be larger in size than ε₂ in both, and no such range is 0.05 eV wide. Within that stretch it comes nearest at 2.35 eV, where ε is −2.8 + 18i across c and 1.9 + 12i along c."]}, "run_times": {"this_property": ["r²SCAN single point with independent-particle optics (7 atoms, 9×9×9 k-mesh, 88 bands, k·p interpolation between the k-points): 67 s on 4 vCPUs (AMD EPYC)."]}}